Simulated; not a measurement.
{"formula": "Pt6CuAl5", "space_group": "Immm", "property": "electric field gradients and quadrupole couplings", "method": {"name": "r²SCAN", "program": "dft", "known_error": "These runs use's own PAW data, which differ from the ground state's."}, "notes": ["The gradients are for atoms at rest. Vzz is the tensor's principal value of largest size. A coupling is the size of eQVzz/h, for the isotope's tabulated quadrupole moment Q (Stone, IAEA, INDC(NDS)-0833, 2021). A site's number counts its element's sites in the structure's order.", "Spin–orbit coupling is left out, which can move the gradients at and beside Pt. In our tests it moved some heavy elements' by next to nothing, and Bi's in Bi₂Se₃ by over half."], "caution": "Some of these results are doubtful; see the notes after them.", "structure": {"cell": {"a": 4.023, "b": 7.077, "c": 11.948}, "sites": [["Pt", "4g", 0, 0.2627, 0], ["Pt", "8l", 0, 0.2285, 0.331], ["Cu", "2b", 0, 0.5, 0.5], ["Al", "2c", 0.5, 0.5, 0], ["Al", "4i", 0, 0, 0.1522], ["Al", "4j", 0.5, 0, 0.3243]], "relaxed_in": "r²SCAN", "starting_structure": "a calculated one from the Alexandria database"}, "values": {"sites": {"Pt1": {"Vzz_1e21_V_per_m2": 10.3, "asymmetry": 0.56, "Vzz_axis": "along b"}, "Pt2": {"Vzz_1e21_V_per_m2": 7.73, "asymmetry": 0.29, "Vzz_axis": "at 51° to its shortest bond (to Al)"}, "Cu": {"Vzz_1e21_V_per_m2": -3.16, "asymmetry": 0.28, "isotope": "63Cu", "quadrupole_coupling_size_MHz": 16.8, "highest_NQR_line_MHz": 8.52}, "Al1": {"Vzz_1e21_V_per_m2": 0.91, "asymmetry": 0.48, "isotope": "27Al", "quadrupole_coupling_size_MHz": 3.24, "highest_NQR_line_MHz": 0.934}, "Al2": {"Vzz_1e21_V_per_m2": 1.41, "asymmetry": 0.11, "isotope": "27Al", "quadrupole_coupling_size_MHz": 5.01, "highest_NQR_line_MHz": 1.5}, "Al3": {"Vzz_1e21_V_per_m2": 1.62, "asymmetry": 0.21, "isotope": "27Al", "quadrupole_coupling_size_MHz": 5.73, "highest_NQR_line_MHz": 1.71}}}, "ground_state": {"method": "r²SCAN", "program": "dft", "energy_above_hull_meV_per_atom": 56, "magnetic_order": "none"}, "notes_on_the_results": {"notes": ["At Pt1, a coarser mesh of k-points changes the gradient by 5%.", "By Löwdin's projections in the DFT code, Pt1's d orbitals hold 9.07 electrons, and dxy + dx²−y² − (dxz + dyz)/2 − dz² is −0.04, with z along the axis of Vzz; Pt2's d orbitals hold 9.04 electrons, and dxy + dx²−y² − (dxz + dyz)/2 − dz² is −0.06, with z along the axis of Vzz. These counts move charge from anions to cations, so they compare only between sites with like neighbours, and to about 0.03 electron. A positive imbalance makes Vzz more positive, but uneven p orbitals, which aren't counted, often outweigh it.", "The gradient at Pt1 and Pt2 is what is left of large parts that cancel.", "At Cu, Al1, Al2 and Al3, a coarser mesh of k-points may change the gradient by up to a quarter, or by 0.04 × 10²¹ V/m² where it is small.", "We haven't compared a gradient at Pt1 and Pt2 with measurement, so the known error doesn't cover it."]}, "run_times": {"this_property": ["r²SCAN single point with electric field gradients (12 atoms, 1,080 k-points): 45 s on 4 vCPUs (Intel Xeon).", "r²SCAN single point with electric field gradients on a coarser k-mesh as a check (12 atoms, 540 k-points): 42 s on 4 vCPUs (Intel Xeon).", "r²SCAN single point (12 atoms, 540 k-points): 12 s on 16 vCPUs (AMD EPYC).", "Together these used 9.0 vCPU-minutes."]}}